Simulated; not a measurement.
{"step": "Rh(CH2CHCHCH2)(Cp)* → Rh(CH2CHCCH2)(Cp)* + H*", "covered_by": "H*, 20 in the cell, or 11.2 a nm²", "abbreviations": {"Cp": "cyclopentadienyl, C5H5"}, "face": "Rh(211)", "about": "Part of a network of reactions for the thermal atomic layer deposition of Rh on itself. The slab was cut from the crystal at rev-vdW-DF2's lattice (a = 3.811 Å), and is 8.4 Å thick, with its lowest 50% of atoms held. It has (111) terraces three atoms wide, between (100) steps. In rev-vdW-DF2's tests of this slab with Cl, CO and an adatom, a finer k-mesh than the energies' moved an energy of adsorption by up to 0.02 eV (1.3%), a wider cell (where the site was the same) by 0.006 eV (0.4%), and more held layers by 0.03 eV (1.7%), where the percentages are of those energies' mean size. The clean slab has no moment in rev-vdW-DF2, but r²SCAN+rVV10 has a magnetic state that is 2 meV an atom lower, which isn't used.", "method": "Plane-wave PAW DFT in our DFT code. rev-vdW-DF2 made the structures and vibrations, from starts that learned potentials proposed, and r²SCAN+rVV10, optB88-vdW and RPBE are single points on those structures. optB88-vdW is close kin to rev-vdW-DF2, so their agreement shows little. RPBE has no dispersion, so it binds large fragments too weakly, to the slab and to each other. A star marks what is adsorbed. Energies are electronic, with no zero-point energy unless they say so. PET-MAD ran with D3 dispersion. The slab is Rh120, with its lowest 60 atoms held, in a cell of 1.78 nm² by 25 Å, with a dipole correction. Its k-mesh is 2×2 shifted for structures and 2×2 shifted for energies, which are extrapolated from a Gaussian smearing of 0.2 eV. Each energy had a search for lower electronic states. rev-vdW-DF2's also tested for a magnet, and the other methods have spin only where it found one. In a bond or a structure the slab's atoms are marked (s) and the layer's (l), and z is from the slab's highest atom under the layer alone. Atoms count as bonded within 1.22 times the sum of their covalent radii plus 0.1 Å, and hollows of different stacking aren't told apart. Wavenumbers are with the slab held still, so by the reduced mass the stretch of a bond to one of its atoms is too low, by up to about half where that atom is much the lighter. The layer is held still too, so the stretch of a heavy atom's bond to one of its light atoms can be several times too low. The layer's copies are spectators, and whatever the equation names is added to them. Every structure has that same count, which stay whole on the slab but are arranged anew, and its energy is taken against the layer alone, as its own search arranged it, which needn't be the lowest way. What is added can squeeze the spectators into the rest of a small cell, which can cost more than on a wide face at this coverage. Only a metal atom that is added, bare or in a complex, may bond to spectators, and not if one of its ligands is their like. Any other bond to one counts as another species, and so as another step. Whether such a layer would form, or last at a process's temperature, isn't tested here. Each reactant and product is at its lowest found, in a cell of its own with the whole layer. But Rh(CH2CHCHCH2)(Cp)* was sought by landing the free molecule, so a lower form may lie behind a barrier. A path may pass through such a form, and the values still count from the given one.", "the_layer_alone_in_rev-vdW-DF2": {"copies_by_their_bonds": {"H to 2 Rh": 10, "H to 3 Rh": 10}}, "search": "The learned potential PET-MAD began 18 scans and 40 guesses with the bonds half made, tried tops in 64 further arrangements of the spectators, and refined the lowest. DFT tried 3 of its lowest paths, and a lower one may exist. Moves between sites, of the spectators too, are taken to be faster than the step.", "known_errors": ["Against 15 barriers of small molecules on Ru, Rh, Ir and NiAl, derived from measurements (three are those of functionals that match molecular beams, one of them RPBE), the mean absolute error was 0.41 eV (46% of the mean size) in rev-vdW-DF2, 0.50 (55%) in r²SCAN+rVV10, 0.35 (39%) in optB88-vdW and 0.16 (18%) in RPBE. On average rev-vdW-DF2 put the 7 from the gas 0.56 eV (77%) too low, the 5 splittings on the surface 0.29 eV (31%) too low and the 3 recombinations 0.28 eV (22%) too high. In rev-vdW-DF2, 29 differences between them of over 0.2 eV (0.87 on average) were 58% off, and 86% had the right sign. So rev-vdW-DF2 missed our pass mark (0.2 eV and 25%, with differences under 50% off and 85% right in sign). RPBE met it. Trends between faces are barely tested. No measured case had a halogen, a precursor or a large ligand, or was on Mo or a silicide.", "In all 26 whole reactions that were checked against tabulated enthalpies (of metal halides, carbonyls and RuO₄), all four methods put the way from the gaseous precursor to the film too far uphill, by a mean 1.6 to 1.9 eV a molecule (47% to 57% of the mean size). Their spread doesn't show this error, and how it's shared among the steps is unknown.", "That check is of clean faces. Among spectators only two values were checked, water's binding among O on Ru and CO's barrier to burning among O on Rh (with 0.44 of a layer, against the measured 0.5), and the mean absolute error was 0.18 eV (20% of the mean size) in rev-vdW-DF2, 0.33 (37%) in r²SCAN+rVV10, 0.18 (21%) in optB88-vdW and 0.27 (30%) in RPBE. These are too few for a pass.", "A lower arrangement may exist. A fragment that is no step's reactant has seldom had such a start.", "Of 161 random states and tops on covered faces, a search twice as long from another seed found one lower by over 0.1 eV for 29 (18%), by 1.12 eV at most, and only a higher one for 25. It found one for 1 of the 2 that had none.", "In 14 random cases with no spin in the narrower cells, VASP's r²SCAN+rVV10 gave the saddles' heights over their two ends within 0.008 eV of this program's on average (1.0% of their mean size), and 0.04 eV at worst."], "outcome": "The top is a saddle that was converged on DFT's forces, with a negative curvature along its mode. DFT relaxations from its two sides gave the structures before and after it. Those could stop at 0.05 eV/Å, so either may be a shelf and no true minimum.", "top_above_the_reactants_eV": {"covered": {"rev-vdW-DF2": 0.56, "r²SCAN+rVV10": 0.53, "optB88-vdW": 0.58, "RPBE": 0.64, "range": "0.11 eV, 19% of their mean size (0.05 eV without RPBE)"}, "clean": {"r²SCAN+rVV10": 1.0, "optB88-vdW": 1.13, "RPBE": 1.17}}, "top_above_the_free_molecule_eV": {"covered": {"rev-vdW-DF2": -2.28, "r²SCAN+rVV10": -2.93, "optB88-vdW": -2.09, "RPBE": 0.6, "range": "3.53 eV, 179% of their mean size (0.84 eV without RPBE)", "signs": "differ, but only by RPBE's"}, "clean": {"r²SCAN+rVV10": -3.38, "optB88-vdW": -2.66, "RPBE": -0.08}}, "rise_of_the_top_from_the_clean_face_eV": {"r²SCAN+rVV10": 0.45, "optB88-vdW": 0.57, "RPBE": 0.68, "signs": "agree"}, "entrance": "PET-MAD pressed the molecule through the layer onto the slab and lifted it off in several ways, and DFT relaxed only the highest point of the lowest one or two, with the height of its centre held and springs that keep its bonds from stretching far, which can raise it. A point whose layer then moved by over 0.8 Å is passed over, so the easiest way in may be lower. It lay 3.1 Å from the slab, and at -0.55 eV against the free molecule in rev-vdW-DF2. So no clear barrier over the gas was seen, but the potential may hide one further in.", "rates": {"about": "By transition-state theory, at kT/h over the highest in free energy of the top and the two sides, with no tunnelling, diffusion or count of equivalent paths. Where two fragments meet, a constant is per site, and is to be multiplied by both coverages. The adsorbate's atoms vibrate harmonically on a rigid slab, with imaginary modes and those under 50 cm⁻¹ raised to that, which understates the entropy of what is loosely bound. They leave out the layer's own vibrations and the entropy of its arrangements. The products apart have no energy here, so no rise to them is counted.", "°C": [200, 300, 400], "forward": {"rev-vdW-DF2_zero_point_change_to_the_top_eV": -0.15, "rev-vdW-DF2_prefactor_over_the_top_at_300_°C_per_s": "9.4e+12", "log10_rate_constant_per_s": {"rev-vdW-DF2": [8.4, 9.3, 9.9], "r²SCAN+rVV10": [8.8, 9.6, 10.2], "optB88-vdW": [8.3, 9.2, 9.8], "RPBE": [7.6, 8.6, 9.3], "range": [1.2, 1.0, 0.9], "range_without_RPBE": [0.5, 0.4, 0.4]}}, "from_the_gas": {"about": "Of an ideal gas that is trapped at every collision, and then either leaves or takes this step, on 15 sites a nm². It assumes a free way to where the path begins, which may be a ready hole in the layer, so the real chance may be orders of magnitude lower.", "collisions_per_site_and_s_at_10_Pa": [5400.0, 4900.0, 4500.0], "log10_chance_per_collision_if_the_way_in_is_free": {"rev-vdW-DF2": [0.0, 0.0, 0.0], "r²SCAN+rVV10": [0.0, 0.0, 0.0], "optB88-vdW": [0.0, 0.0, 0.0], "RPBE": [-10.4, -9.5, -8.8], "range": [10.4, 9.5, 8.8], "range_without_RPBE": [0.0, 0.0, 0.0]}}}, "in_rev-vdW-DF2": {"apart": {"Rh(CH2CHCHCH2)(Cp)*": "Rh to 5 Rh; C to 1 Rh (×5)", "H*": "H to 2 Rh"}, "along_the_path": {"before": {"eV_against_the_top_on_the_structures_mesh": -0.34, "parting_C7–H8_Å": 1.12, "bonded": "Rh to 5 Rh; C to 1 Rh (×3); H to 1 Rh; C to 2 Rh"}, "top": {"eV_against_the_top_on_the_structures_mesh": 0.0, "parting_C7–H8_Å": 1.48, "bonded": "Rh to 5 Rh; C to 1 Rh (×4); H to 1 Rh; C to 2 Rh"}, "after": {"eV_against_the_top_on_the_structures_mesh": -0.57, "parting_C7–H8_Å": 2.58, "bonded": "Rh to 5 Rh; C to 1 Rh (×4); H to 3 Rh; C to 2 Rh"}}, "at_the_top": {"bonds_to_the_slab_Å": {"Rh1–Rh(s)": [2.6, 2.65, 2.67, 2.78, 2.8], "C2–Rh(s)": [2.16], "C5–Rh(s)": [2.24], "C7–Rh(s)": [2.14], "H8–Rh(s)": [1.62], "C14–Rh(s)": [2.32, 2.41], "C16–Rh(s)": [2.15]}, "own_bonds_Å": {"C2–C5": 1.42, "Rh1–C7": 2.32, "C5–C7": 1.5, "Rh1–C9": 2.13, "C7–C9": 1.43, "C12–C14": 1.44, "C14–C16": 1.46, "Rh1–C18": 2.19, "C16–C18": 1.47, "Rh1–C20": 2.31, "C12–C20": 1.41, "C18–C20": 1.45}, "bader_charge_e": -0.04, "bader_charges_e": {"Rh1": 0.23, "C2": -0.11, "C5": -0.06, "C7": -0.16, "C9": -0.09, "C12": -0.02, "C14": -0.15, "C16": -0.09, "C18": -0.09, "C20": -0.09}, "work_function_eV": {"the_layer_alone": 5.7, "with_it": 4.71}, "wavenumbers_cm-1": "695i 75 82 118 127 146 155 170 184 207 230 266 295 329 342 399 432 516 550 564 581 604 700 730 734 753 774 777 806 823 848 860 861 911 942 954 967 1007 1028 1038 1062 1064 1177 1214 1248 1272 1295 1335 1363 1376 1416 1430 1857 2860 2980 2988 3009 3065 3077 3082 3095 3117 3130", "to_the_nearest_spectators_Å": ["H6–H(l) 2.26", "H15–H(l) 2.28", "H15–H(l) 2.50"], "structure_Å": "Rh1 0.00 0.00 0.83; C2 -0.91 -3.18 2.11; H3 -1.16 -3.97 2.82; H4 -1.44 -2.23 2.27; C5 0.36 -3.18 1.48; H6 1.00 -4.05 1.66; C7 1.18 -1.97 1.16; H8 2.55 -2.49 0.97; C9 1.35 -0.98 2.16; H10 2.28 -0.40 2.19; H11 0.88 -1.15 3.14; C12 -0.77 2.71 2.07; H13 -0.27 3.67 1.91; C14 -2.17 2.48 1.88; H15 -2.93 3.26 2.08; C16 -2.43 1.08 2.19; H17 -3.40 0.71 2.55; C18 -1.16 0.50 2.62; H19 -1.12 -0.34 3.32; C20 -0.15 1.54 2.54; H21 0.85 1.51 2.97; Rh(s) -0.34 1.53 -1.47; Rh(s) 0.17 -1.10 -1.52; Rh(s) 2.04 0.66 -0.76; Rh(s) -2.47 1.08 0.05; Rh(s) -1.98 -1.52 -0.06; Rh(s) -1.22 -4.07 0.17; Rh(s) 2.45 -2.00 -0.57; Rh(s) -3.02 3.75 0.02; H(l) 1.42 -5.03 -0.34; H(l) -2.73 5.24 0.96; H(l) -4.82 3.35 0.45"}}, "notes": ["Rh(CH2CHCHCH2)(Cp)* is bound differently on the clean face (Rh to 5 Rh; C to 2 Rh; C to 1 Rh (×4)), so the two faces' values are of unlike states.", "The two faces' tops are bound in unlike ways, so their difference includes a change of path."], "run_times": ["a search for a fragment's layers with the learned potential PET-MAD (162 atoms): 3,652 s on 16 vCPUs (AMD EPYC).", "anneals by molecular dynamics, and relaxations with a learned potential, and not DFT (140 atoms): 106 s on one shared H100.", "relaxations with a learned potential, and not DFT (140 atoms): 1 s on one shared H100.", "rev-vdW-DF2 relaxation of a slab in our DFT code, 4 runs (140 atoms): 114 to 231 s each on 16 vCPUs (AMD EPYC).", "rev-vdW-DF2 single point on a slab in our DFT code, with a search for lower electronic states, 4 runs (140 to 161 atoms): 67 to 1,032 s each on 16 vCPUs (AMD EPYC, Intel Xeon).", "a search for a fragment's poses with the learned potential PET-MAD (141 atoms): 1,648 s on 16 vCPUs (AMD EPYC).", "a search for a step's saddles with the learned potential PET-MAD, 2 runs (141 to 161 atoms): 2,190 to 2,711 s each on 16 vCPUs (AMD EPYC, Intel Xeon).", "a search for a fragment's poses among spectators with the learned potential PET-MAD (161 atoms): 1,698 s on 16 vCPUs (AMD EPYC).", "rev-vdW-DF2 search for a saddle and its ends in our DFT code, with the learned potential PET-MAD choosing the steps (161 atoms): 2,023 s on 16 vCPUs (AMD EPYC).", "r²SCAN+rVV10 single point on a slab in our DFT code, with a search for lower electronic states, 2 runs (140 to 161 atoms): 243 to 619 s each on 16 vCPUs (AMD EPYC, Intel Xeon).", "optB88-vdW single point on a slab in our DFT code, with a search for lower electronic states, 2 runs (140 to 161 atoms): 122 to 189 s each on 16 vCPUs (Intel Xeon).", "RPBE single point on a slab in our DFT code, with a search for lower electronic states, 2 runs (140 to 161 atoms): 98 to 112 s each on 16 vCPUs (AMD EPYC, Intel Xeon).", "rev-vdW-DF2 force constants of an adsorbate by finite differences in our DFT code, 4 runs (161 atoms): 1,407 to 2,572 s each on 16 vCPUs (AMD EPYC)."]}